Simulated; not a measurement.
{"formula": "CsSb2Br7", "space_group": "P-1", "property": "relaxed structure and formation energy", "method": {"name": "r²SCAN+rVV10", "program": "dft"}, "notes": ["A learned potential took the relaxation's first steps, and DFT finished it. No distortion of lower symmetry was looked for, except any that an order of spins or orbitals brings, so the crystal may be unstable against one.", "The values with spin–orbit coupling rest on a further run, with no atom moved. All the others leave it out.", "The hull is built from a list of measured and predicted phases of these elements, in the same method. Most of those were relaxed by a learned potential and then loosely by DFT, which in a few left the potential's cell as it was.", "A label such as Sb1 counts that element's sites, in the structure's order.", "The formation energy is relative to bcc Cs, rhombohedral Sb and solid Br₂.", "Our list of phases has no other structure of this formula, so none was compared.", "The gap of a halide in r²SCAN+rVV10 is typically 25 to 35% too narrow, by our tests.", "With spin–orbit coupling a gap in r²SCAN+rVV10 is usually too narrow, so it needn't be nearer the real one than the gap without."], "structure": {"cell": {"a": 7.534, "b": 9.423, "c": 10.447, "alpha": 77.68, "beta": 84.51, "gamma": 76.98}, "sites": [["Cs", "2i", 0.1077, 0.1499, 0.1826], ["Sb", "2i", 0.1895, 0.2913, 0.5633], ["Sb", "2i", 0.3696, 0.6496, 0.1203], ["Br", "2i", 0.0087, 0.7804, 0.1624], ["Br", "2i", 0.1187, 0.6436, 0.558], ["Br", "2i", 0.2338, 0.0156, 0.5558], ["Br", "2i", 0.2562, 0.4823, 0.9424], ["Br", "2i", 0.3802, 0.8651, 0.9249], ["Br", "2i", 0.3883, 0.3428, 0.3449], ["Br", "2i", 0.4588, 0.8066, 0.2835]], "relaxed_in": "r²SCAN+rVV10", "before_relaxation": {"source": "a guess, made by putting other elements into another crystal's structure, and relaxing or resizing it with learned potentials", "space_group": "P-1", "cell": {"a": 7.808, "b": 9.615, "c": 10.602, "alpha": 77.38, "beta": 84.03, "gamma": 76.16}, "sites": [["Cs", "2i", 0.1133, 0.1519, 0.1753], ["Sb", "2i", 0.1833, 0.2861, 0.5632], ["Sb", "2i", 0.3749, 0.6506, 0.1206], ["Br", "2i", 0.0229, 0.7799, 0.1668], ["Br", "2i", 0.1117, 0.6457, 0.5545], ["Br", "2i", 0.2301, 0.0153, 0.5586], ["Br", "2i", 0.2648, 0.4787, 0.9473], ["Br", "2i", 0.3743, 0.8581, 0.9234], ["Br", "2i", 0.3763, 0.3396, 0.3494], ["Br", "2i", 0.4703, 0.8063, 0.2715]]}}, "values": {"formation_energy_eV_per_atom": -0.985, "energy_above_hull_meV_per_atom": 0, "cohesive_energy_eV_per_atom": 2.66, "band_gap_eV": 2.95, "gap_is_direct": false, "least_direct_gap_eV": 2.99, "density_g_per_cm3": 4.41, "volume_Å3_per_atom": 35.25, "magnetic_order": "none", "formation_energy_with_spin_orbit_eV_per_atom": -0.977, "band_gap_with_spin_orbit_eV": 2.84, "least_direct_gap_with_spin_orbit_eV": 2.86, "dimensions_of_bonding": 3, "is_polar": false, "nearest_neighbours_Å": {"Sb–Br": 2.56, "Cs–Br": 3.68}, "neighbours": {"Cs": "12 Br at 3.68 to 4.27 Å [CsBr₁₂ anticuboctahedron]", "Sb1": "6 Br (3 at 2.56 to 2.64 and 3 at 3.09 to 3.23 Å)", "Sb2": "6 Br at 2.56 to 3.30 Å", "Br1": "2 Sb at 2.76 and 3.12 Å (121° apart) and 2 Cs at 3.68 and 3.77 Å", "Br2": "2 Sb at 2.64 and 3.23 Å (95° apart) and 1 Cs at 3.73 Å", "Br3": "1 Sb at 2.56 Å and 2 Cs at 3.89 and 3.97 Å", "Br4": "2 Sb at 2.89 and 2.97 Å (92° apart) and 2 Cs at 3.88 and 3.96 Å", "Br5": "1 Sb at 2.56 Å and 3 Cs (1 at 3.89, 1 at 3.99 and 1 at 4.27 Å)", "Br6 and Br7": "2 Sb (1 at 2.62 to 2.70 and 1 at 3.09 to 3.30 Å) (123 to 130° apart) and 1 Cs at 3.71 to 3.79 Å"}, "lowest_mixture_of_other_formulas": [{"formula": "SbBr3", "space_group": "Pnma", "share_of_atoms": 0.533, "formation_energy_eV_per_atom": -0.663, "structure_is_from": "the Materials Project"}, {"formula": "Cs3Sb2Br9", "space_group": "P-3m1", "share_of_atoms": 0.467, "formation_energy_eV_per_atom": -1.349, "structure_is_from": "the Materials Project"}], "energy_above_that_mixture_meV_per_atom": -2}, "notes_on_the_results": {"notes": ["Through its 6 Br, each Sb shares an edge with 1 Sb, and corners with 3 Sb (Sb–Br–Sb 121 to 130°). That count leaves out Cs.", "No moments survive from a start with parallel spins.", "The band gap is indirect, from a point near k = (0.15, 0.25, −0.17) to a point near k = (−0.42, 0.27, 0.32). The least direct gap lies at a point near k = (0.12, 0.24, −0.09). Here k is in the reciprocal axes of the conventional cell."], "on_the_method": {"known_error": "On compounds with a large volume per atom in our tests, it missed measured formation enthalpies by 0.06 eV per atom and volumes by 1.7% on average. Its competing phases and elements may have used any of our builds. Put on one zero, their energies agreed within 0.13 meV per atom in nine of ten, but about one magnetic run in fifty ended in another state."}}, "run_times": {"relaxation_and_ground_state": ["The learned potential PET-MAD, first guess at the structure, which DFT may not use (20 atoms): 12 s on 4 vCPUs (AMD EPYC).", "r²SCAN+rVV10 single point (20 atoms, 12 k-points, spin-polarised): 17 s on 16 vCPUs (Intel Xeon).", "r²SCAN+rVV10 single point (20 atoms, 12 k-points): 23 s on 4 vCPUs (Intel Xeon).", "r²SCAN+rVV10 relaxation, 2 runs (20 atoms): 24 s (12 k-points, 9 steps) and 29 s (60 k-points, 2 steps) on 16 vCPUs (Intel Xeon).", "r²SCAN+rVV10 single point with band energies, 3 runs (20 atoms, 12 k-points): from 24 s (bands at 60 k-points) to 43 s (bands at 74 k-points) on 16 vCPUs (Intel Xeon), summing to 1.8 min.", "r²SCAN+rVV10+SOC single point with band energies, 2 runs (20 atoms, 12 k-points): 42 s (bands at 13 k-points) and 73 s (with a search for the band edges over many further k-points) on 16 vCPUs (Intel Xeon).", "Together these used 81 vCPU-minutes."]}}